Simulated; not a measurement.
{"formula": "Mg6Ni2Ga", "space_group": "Immm", "property": "Bader charges", "method": {"name": "r²SCAN, with Bader's analysis of the density", "program": "our DFT code", "known_error": "In our tests on over 100 crystals, our DFT code's and VASP's mean charges of an element differed by 0.01 e in the median, and by about 0.3 e at most, in perchlorates, where our DFT code's match a calculation with all the electrons."}, "notes": ["Sites are numbered by element in the order of the structure's list, and are given only where an element's atoms differ by 0.05 e or more.", "A Bader charge is not an oxidation state: in a salt it's usually smaller, and in an alloy it also counts how the atoms share the space.", "Our own script averages the atoms' charges, and gives any maximum of the density on a bond between two like atoms of a non-metal or metalloid to those atoms.", "Electrons between the atoms, as in an electride, count as an atom's unless the density has a maximum there."], "values": {"mean_charges_e": {"Mg": 1.41, "Ni": -3.03, "Ga": -2.38}, "charges_of_unlike_sites_e": {"Ga1": -1.44, "Ga2": -3.33}, "mean_basin_volumes_Å3": {"Mg": 8.1, "Ni": 37.2, "Ga": 41.0}}, "structure": {"cell": {"a": 7.996, "b": 8.762, "c": 9.348}, "sites": [["Mg", "8l", 0, 0.1833, 0.1637], ["Mg", "8m", 0.301, 0, 0.2537], ["Mg", "8n", 0.3144, 0.2854, 0], ["Ni", "4e", 0.1913, 0, 0], ["Ni", "4i", 0, 0, 0.3787], ["Ga", "2b", 0, 0.5, 0.5], ["Ga", "2d", 0.5, 0, 0.5]], "relaxed_in": "r²SCAN", "starting_structure": "a calculated one from the Alexandria database"}, "ground_state": {"method": "r²SCAN", "program": "our DFT code", "energy_above_hull_meV_per_atom": 78, "magnetic_order": "none"}, "run_times": {"this_property": ["Our DFT code, r²SCAN single point with Bader charges (18 atoms, 288 k-points): 33 s on 16 vCPUs (Intel Xeon)."]}}